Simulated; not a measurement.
{"material": "HfO2 with Sn on 37.5% of the cation sites, stress-free", "series": ["Fluorite oxides with 12 Sn on cation sites, in a cell of 32 formula units, stress-free: the host changes", "HfO2 with 12 X on cation sites, in a cell of 32 formula units, stress-free: the element X changes", "HfO2 with n Sn on cation sites, in a cell of 32 formula units, stress-free: the number n changes"], "method": "Plane-wave PAW DFT in our DFT code, with static nuclei, in a neutral periodic cell of 32 formula units, Hf20Sn12O64. Structures were searched with the learned potential PET-MAD, which also proposed the steps, and relaxed on r²SCAN+rVV10's forces at the k-point (¼, ¼, ¼). Values in r²SCAN, PBEsol and LDA are each relaxed again in that functional, on its own lattice, and HSE06's are single points on the r²SCAN+rVV10 structures. Energies, gaps and charges are taken on four k-points that include Γ, after a search for lower electronic states, which also tries spin in the main method, and in the others if the gap is narrow. A gap is between the last filled and the first empty level there, a defect's included. The smooth cutoff is centred at 570 eV, or 510 eV in HSE06. The cell's edges are free and its angles held, but for the monoclinic phase's own. The polar phase's long axis is a, its polar and spacer layers alternate along b, and its polar axis is c. Space groups are those of the pure oxides. Each phase was tested for a plateau by relaxing its atoms further, towards 0.001 eV/Å, and then its cell if they moved, and any fall of over 0.5 meV per formula unit was kept. The cations are in one fixed quasi-random arrangement. Coordinations are Hoppe's effective ones, with their weighted bond lengths. The search for the tetragonal phase leans against forms in which Hf and Zr lose their eighth bond, and of two searches for a sevenfold phase, one that keeps it whole is preferred to one that half collapses. Two cells' levels are lined up by the mean electrostatic potential at their O atoms. There is no vibrational, surface or interface energy.", "known_errors": ["The checks against measurements give mean differences, for r²SCAN+rVV10 unless another method is named. Our marks were set beforehand. A value's is in brackets, and changes between compositions or stresses have to be within 50% of their size, with 80% going the right way.", "The polar phase's lattice constants, against measured ones of HfO2 with Ce, Y or Zr and of ZrO2: 0.6% off on 16 values (mark 1%). This met our marks.", "The HSE06 gap, against a film of Hf0.5Zr0.5O2: 6% too high on 1 value (mark 10%). This met our marks.", "The tetragonal phase's energy over the monoclinic's at 0 K, against the heats of that change in hot HfO2 and ZrO2: 28% too high on 2 values (mark 30%); the change is 98% off. This missed our marks.", "Whether the dopants with which one lab found a high remanent polarisation (Y, La, Sr, Ba, Nd, Sm and Er) favour polar over monoclinic HfO2, at 6.25%, more than those with a low one (Al, Ga, In, Mg, Co and Ni): 42 of 42 pairs go the right way. This met our marks. The order within either group wasn't tested.", "Which way HfO2's phases move with more Y, Sr, Ba, Mg or Ce, against experiment: 5 of 6 go the right way. This met our marks. The wrong one is Mg's.", "Other dopants weren't checked, nor the effects of vacancies or strain.", "VASP's r²SCAN+rVV10 differs by 6% on 23 energies (of 36 meV per formula unit on average).", "In undoped crystals, on 33 energies (of 47 meV per formula unit on average), the differences from the RPA are 6% for r²SCAN+rVV10, 33% for r²SCAN, 13% for PBEsol, 35% for LDA and 50% for HSE06.", "A doped cell's stress-free phases are searched twice, the second time harder. So a lower form may remain.", "Another quasi-random arrangement of the dopants changed 84 energies between phases by 24% on average, and 28 meV per formula unit at most."], "doubts": ["Some of these results are doubtful; see the notes after them."], "energy_over_the_monoclinic_phase_meV_per_formula_unit": {"antipolar orthorhombic (Pbca)": {"r²SCAN+rVV10": 43.5, "PBEsol": 47.6, "LDA": 24.8, "HSE06": 103.3, "methods_agree_on_the_sign": "yes among these, but there is no value in r²SCAN"}, "tetragonal (P4₂/nmc)": {"r²SCAN+rVV10": 69.3, "PBEsol": 66.2, "LDA": 52.6, "HSE06": 95.2, "methods_agree_on_the_sign": "yes among these, but there is no value in r²SCAN"}, "non-polar orthorhombic (Pbcn)": {"r²SCAN+rVV10": -19.8, "PBEsol": -6.0, "LDA": 19.6, "HSE06": -44.6, "methods_agree_on_the_sign": "no among these, but there is no value in r²SCAN"}}, "lowest_of_these": {"r²SCAN+rVV10": "Pbcn", "PBEsol": "Pbcn", "LDA": "monoclinic", "HSE06": "Pbcn"}, "r²SCAN+rVV10_over_the_polar_phase_in_two_other_quasi_random_arrangements_searched_once_meV_per_formula_unit": ["no polar phase was found", "no polar phase was found"], "phases": {"polar orthorhombic (Pca2₁)": {"search": "PET-MAD relaxed 27 starts, of which 0 kept this phase, and r²SCAN+rVV10 refined 2.", "not_found": "In r²SCAN+rVV10 it relaxed to a structure nearer to the Pbcn phase. It ended 0.04 Å rms from the pure Pbcn phase, with 0 atoms over 0.7 Å from its sites, and 0% of the way to the monoclinic phase. That end lies at -19.8 meV per formula unit from the monoclinic phase."}, "monoclinic (P2₁/c)": {"search": "PET-MAD relaxed 27 starts, of which 0 kept this phase, and r²SCAN+rVV10 refined 2.", "r²SCAN+rVV10": {"a_b_c_A": [5.479, 5.132, 5.001], "angles_deg": [90.0, 90.0, 95.0], "volume_per_cation_site_A3": 35.02, "by_element": {"Sn": {"coordination": 5.9, "bond_A": 2.069, "bader_charge_e": 2.6}, "Hf": {"coordination": 5.9, "bond_A": 2.094, "bader_charge_e": 2.73}, "O": {"coordination": 3.0, "bond_A": 2.088, "bader_charge_e": -1.34}}}, "PBEsol": {"a_b_c_A": [5.436, 5.133, 5.046], "angles_deg": [90.0, 90.0, 96.4]}, "LDA": {"a_b_c_A": [5.36, 5.087, 5.026], "angles_deg": [90.0, 90.0, 97.0]}, "gap_eV": {"r²SCAN+rVV10": 3.84, "PBEsol": 2.96, "LDA": 3.03, "HSE06": 4.9}}, "antipolar orthorhombic (Pbca)": {"search": "PET-MAD relaxed 51 starts, of which 51 kept this phase, and r²SCAN+rVV10 refined 2.", "r²SCAN+rVV10": {"a_b_c_A": [5.202, 4.991, 5.05], "volume_per_cation_site_A3": 32.78, "by_element": {"Sn": {"coordination": 6.8, "bond_A": 2.128, "bader_charge_e": 2.6}, "Hf": {"coordination": 6.9, "bond_A": 2.134, "bader_charge_e": 2.73}, "O": {"coordination": 3.5, "bond_A": 2.13, "bader_charge_e": -1.34}}}, "r²SCAN": {"a_b_c_A": [5.213, 5.005, 5.065]}, "PBEsol": {"a_b_c_A": [5.211, 5.0, 5.059]}, "LDA": {"a_b_c_A": [5.168, 4.958, 5.015]}, "gap_eV": {"r²SCAN+rVV10": 3.56, "r²SCAN": 3.5, "PBEsol": 2.79, "LDA": 2.98, "HSE06": 4.58}}, "tetragonal (P4₂/nmc)": {"search": "PET-MAD relaxed 59 starts, of which 42 kept this phase, and r²SCAN+rVV10 refined 8.", "r²SCAN+rVV10": {"a_b_c_A": [5.284, 5.034, 5.081], "volume_per_cation_site_A3": 33.79, "by_element": {"Sn": {"coordination": 5.8, "bond_A": 2.069, "bader_charge_e": 2.59}, "Hf": {"coordination": 6.3, "bond_A": 2.124, "bader_charge_e": 2.74}, "O": {"coordination": 3.1, "bond_A": 2.105, "bader_charge_e": -1.34}}, "rms_shift_from_the_pure_phase_A": 0.28, "share_of_Hf_and_Zr_with_eight_bonds_of_those_that_vacancies_allow": 0.55}, "r²SCAN": {"a_b_c_A": [5.318, 5.044, 5.091]}, "PBEsol": {"a_b_c_A": [5.283, 5.042, 5.088]}, "LDA": {"a_b_c_A": [5.219, 5.003, 5.046]}, "gap_eV": {"r²SCAN+rVV10": 3.62, "r²SCAN": 3.61, "PBEsol": 2.87, "LDA": 3.03, "HSE06": 4.66}}, "non-polar orthorhombic (Pbcn)": {"search": "PET-MAD relaxed 51 starts, of which 51 kept this phase, and r²SCAN+rVV10 refined 2.", "r²SCAN+rVV10": {"a_b_c_A": [5.708, 4.856, 5.202], "volume_per_cation_site_A3": 36.04, "by_element": {"Sn": {"coordination": 5.9, "bond_A": 2.067, "bader_charge_e": 2.62}, "Hf": {"coordination": 5.8, "bond_A": 2.079, "bader_charge_e": 2.74}, "O": {"coordination": 2.9, "bond_A": 2.075, "bader_charge_e": -1.35}}}, "r²SCAN": {"a_b_c_A": [5.731, 4.863, 5.216]}, "PBEsol": {"a_b_c_A": [5.715, 4.87, 5.203]}, "LDA": {"a_b_c_A": [5.649, 4.845, 5.154]}, "gap_eV": {"r²SCAN+rVV10": 3.95, "r²SCAN": 3.9, "PBEsol": 3.15, "LDA": 3.33, "HSE06": 5.04}}}, "r²SCAN+rVV10_structure_of_the_polar_start's_end": {"cell_A": [[11.411, 0.0, 0.0], [0.0, 9.716, 0.0], [0.0, 0.0, 10.4]], "fractional_positions": {"Sn": "0.0377 0.0009 0.0191; 0.0377 0.0024 0.5184; 0.9592 0.2492 0.2702; 0.2100 0.4971 0.2712; 0.4636 0.2538 0.2731; 0.5426 0.5024 0.5196; 0.4611 0.7471 0.7684; 0.7878 0.2501 0.0188; 0.7122 0.5012 0.2699; 0.7127 0.5022 0.7699; 0.7886 0.7491 0.0208; 0.7890 0.7513 0.5190", "Hf": "0.9639 0.2478 0.7684; 0.0332 0.4978 0.0197; 0.0323 0.4987 0.5205; 0.9659 0.7517 0.2694; 0.9664 0.7516 0.7698; 0.2168 0.0037 0.2687; 0.2173 0.9992 0.7694; 0.2855 0.2526 0.0203; 0.2866 0.2525 0.5226; 0.2143 0.4998 0.7692; 0.2837 0.7485 0.0205; 0.2828 0.7463 0.5158; 0.5339 0.9999 0.0207; 0.5343 0.9971 0.5206; 0.4671 0.2492 0.7703; 0.5346 0.5000 0.0199; 0.4640 0.7495 0.2685; 0.7136 0.0009 0.2684; 0.7133 0.9948 0.7731; 0.7825 0.2476 0.5223", "O": "0.1769 0.1131 0.1049; 0.0719 0.1157 0.3554; 0.1759 0.1144 0.6072; 0.0715 0.1120 0.8563; 0.0738 0.3819 0.1841; 0.1799 0.3894 0.4361; 0.0730 0.3852 0.6825; 0.1767 0.3864 0.9327; 0.1782 0.6094 0.1075; 0.0735 0.6134 0.3567; 0.1748 0.6146 0.6081; 0.0731 0.6134 0.8587; 0.0720 0.8881 0.1811; 0.1747 0.8881 0.4306; 0.0714 0.8886 0.6807; 0.1737 0.8840 0.9302; 0.4279 0.1397 0.1104; 0.3241 0.1401 0.3573; 0.4257 0.1336 0.6098; 0.3228 0.1363 0.8592; 0.3253 0.3674 0.1850; 0.4316 0.3648 0.4378; 0.3236 0.3625 0.6856; 0.4274 0.3631 0.9331; 0.4277 0.6387 0.1041; 0.3210 0.6349 0.3533; 0.4272 0.6333 0.6042; 0.3240 0.6350 0.8563; 0.3218 0.8649 0.1802; 0.4238 0.8630 0.4310; 0.3217 0.8592 0.6814; 0.4259 0.8633 0.9304; 0.6776 0.1155 0.1048; 0.5724 0.1154 0.3585; 0.6752 0.1108 0.6091; 0.5712 0.1104 0.8573; 0.5750 0.3864 0.1837; 0.6802 0.3889 0.4333; 0.5756 0.3870 0.6821; 0.6776 0.3855 0.9316; 0.6778 0.6143 0.1072; 0.5728 0.6135 0.3552; 0.6786 0.6165 0.6061; 0.5730 0.6132 0.8557; 0.5704 0.8896 0.1849; 0.6765 0.8854 0.4338; 0.5699 0.8838 0.6848; 0.6763 0.8831 0.9372; 0.9257 0.1348 0.1064; 0.8213 0.1381 0.3561; 0.9254 0.1337 0.6064; 0.8192 0.1379 0.8553; 0.8248 0.3670 0.1816; 0.9289 0.3599 0.4338; 0.8238 0.3667 0.6819; 0.9274 0.3607 0.9334; 0.9283 0.6382 0.1064; 0.8241 0.6348 0.3574; 0.9271 0.6383 0.6068; 0.8240 0.6348 0.8578; 0.8200 0.8611 0.1843; 0.9259 0.8665 0.4326; 0.8206 0.8608 0.6836; 0.9246 0.8667 0.9326"}}, "notes_on_the_results": {"doubts": ["The cell that is listed as the monoclinic phase is strongly distorted, and lies 31% of the way to another variant of itself.", "In r²SCAN, the monoclinic phase relaxed to a structure nearer to the Pbcn phase. It ended 0.05 Å rms from the pure Pbcn phase, with 0 atoms over 0.7 Å from its sites, and -1% of the way to the monoclinic phase.", "The cell that is listed as tetragonal is so only on average. It has distorted with the cell's own period, and only 55% of the Hf and Zr that could have eight bonds keep them. An undistorted tetragonal phase would lie higher."]}, "run_times": ["one phase's search with PET-MAD, and its r²SCAN+rVV10 relaxations in our DFT code, 3 runs (96 atoms): 330 to 641 s each on 4 vCPUs (AMD EPYC).", "one phase's search with PET-MAD, and its r²SCAN+rVV10 relaxations in our DFT code, 17 runs (96 atoms): 149 to 571 s each on 8 vCPUs (AMD EPYC).", "tighter r²SCAN+rVV10 relaxations of the phases in our DFT code, 10 runs (96 atoms): 68 to 129 s each on 8 vCPUs (AMD EPYC, Intel Xeon).", "r²SCAN+rVV10 single points in our DFT code, with a search for lower electronic states and Bader charges (96 atoms): 620 s on 16 vCPUs (AMD EPYC).", "the phases, bands and saddle relaxed again in r²SCAN, in our DFT code, with steps from PET-MAD (96 atoms): 351 s on 8 vCPUs (AMD EPYC).", "tighter r²SCAN relaxations of the phases in our DFT code (96 atoms): 183 s on 8 vCPUs (AMD EPYC).", "r²SCAN single points in our DFT code, with a search for lower electronic states (96 atoms): 141 s on 16 vCPUs (AMD EPYC).", "the phases, bands and saddle relaxed again in PBEsol, in our DFT code, with steps from PET-MAD (96 atoms): 235 s on 8 vCPUs (AMD EPYC).", "tighter PBEsol relaxations of the phases in our DFT code (96 atoms): 157 s on 8 vCPUs (AMD EPYC).", "PBEsol single points in our DFT code, with a search for lower electronic states (96 atoms): 66 s on 16 vCPUs (AMD EPYC).", "the phases, bands and saddle relaxed again in LDA, in our DFT code, with steps from PET-MAD (96 atoms): 251 s on 8 vCPUs (AMD EPYC).", "tighter LDA relaxations of the phases in our DFT code (96 atoms): 149 s on 8 vCPUs (AMD EPYC).", "LDA single points in our DFT code, with a search for lower electronic states (96 atoms): 54 s on 16 vCPUs (AMD EPYC).", "HSE06 single points in our DFT code, with a search for lower electronic states (96 atoms): 34 s on one H200."]}